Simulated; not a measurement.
{"formula": "Ta2Ru5Rh", "space_group": "Pbam", "property": "electric field gradients and quadrupole couplings", "method": {"name": "r²SCAN", "program": "dft", "known_error": "In our tests on 74 crystals, 83 quadrupole couplings of various elements lay typically 10% from the measured ones, and within 25% four times in five, though small ones can be far off."}, "notes": ["Spin–orbit coupling is left out, which can move the gradients at and beside Ta. In our tests it moved some heavy elements' by next to nothing, and Bi's in Bi₂Se₃ by over half."], "caution": "Some of these results are doubtful; see the notes after them.", "structure": {"cell": {"a": 5.473, "b": 10.948, "c": 3.869}, "sites": [["Ta", "4g", 0.2487, 0.374, 0], ["Ru", "2b", 0, 0, 0.5], ["Ru", "4g", 0.2468, 0.1254, 0], ["Ru", "4h", 0.004, 0.7493, 0.5], ["Rh", "2d", 0, 0.5, 0.5]], "relaxed_in": "r²SCAN", "starting_structure": "a calculated one from the Alexandria database"}, "values": {"sites": null}, "ground_state": {"method": "r²SCAN", "program": "dft", "energy_above_hull_meV_per_atom": 54, "magnetic_order": "none"}, "notes_on_the_results": {"notes": ["The gradients are for atoms at rest. Vzz is the tensor's principal value of largest size, in 10²¹ V/m², and η its asymmetry. C_Q is the size of eQVzz/h, for ¹⁰¹Ru, which has spin 5/2 and Q = +460 mb (Stone, IAEA, INDC(NDS)-0833, 2021). A site's number counts its element's sites in the structure's order. None is given as a value, since a gradient at Ru didn't settle.", "At Ru1, Vzz = −2.14 at 70° to its shortest bond (to Ru) and η = 0.21, so ¹⁰¹Ru has C_Q = 23.8 MHz and its highest NQR line at 7.08 MHz. A coarser mesh of k-points changes it by 10%.", "At Ru2, Vzz = −0.65 at 41° to its shortest bond (to Ta) and η = 0.14, so ¹⁰¹Ru has C_Q = 7.27 MHz and its highest NQR line at 2.17 MHz. A coarser mesh of k-points changes it by 24%.", "The gradient at Ru3 didn't settle, since its Vzz of about +0.83 changes by 0.25 on a coarser mesh of k-points.", "By Löwdin's projections, Ru1's d orbitals hold 7.26 electrons, and dxy + dx²−y² − (dxz + dyz)/2 − dz² is −0.04, with z along the axis of Vzz; Ru2's d orbitals hold 7.27 electrons, and dxy + dx²−y² − (dxz + dyz)/2 − dz² is −0.09, with z along the axis of Vzz. These counts move charge from anions to cations, so they compare only between sites with like neighbours, and to about 0.03 electron. A positive imbalance makes Vzz more positive, but uneven p orbitals, which aren't counted, often outweigh it.", "Vzz at other sites: Ta −0.36, Rh −2.92. Vzz at Ta is unsure, since it changes much with the k-points.", "At another element's site that isn't called unsure, a coarser mesh of k-points may change the gradient by up to a quarter, or by 0.04 × 10²¹ V/m² where it is small."]}, "run_times": {"this_property": ["r²SCAN single point with electric field gradients, 2 runs (16 atoms): 20 s (420 k-points) and 49 s (840 k-points) on 16 vCPUs (Intel Xeon).", "r²SCAN single point (16 atoms, 420 k-points): 30 s on 16 vCPUs (Intel Xeon).", "Together these used 26 vCPU-minutes."]}}